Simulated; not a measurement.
{"formula": "Cr2OCl2", "space_group": "Fddd", "property": "band gap", "method": {"name": "HSE06, without phonons or spin–orbit coupling", "program": "dft", "known_error": "In our tests on 44 magnetic insulators of 3d metals, HSE06 missed the measured gap, mostly an edge of absorption, by 0.7 eV on average, and was usually too wide."}, "notes": ["HSE06's band edges were sought on its k-mesh, at points where the ground state's bands lie at or near their edges, and where its own levels pointed to a narrower gap. So a place that symmetry doesn't fix is usually taken from those bands, and is only rough.", "Excitations within a partly filled d shell can absorb light far below this gap.", "Coordinates of k are in the reciprocal axes of the conventional cell.", "The remaining notes are on the crystal's structure and ground state.", "r²SCAN+U can choose the wrong magnetic order, or give one to a crystal that really has none."], "caution": "The crystal's structure or ground state is in some doubt; see the notes after the results.", "structure": {"origin_choice": 2, "cell": {"a": 7.341, "b": 10.218, "c": 10.058}, "sites": [["Cr", "16c", 0, 0, 0], ["O", "8a", 0.125, 0.125, 0.125], ["Cl", "16g", 0.125, 0.125, 0.4294]], "relaxed_in": "r²SCAN+U (U = 1 eV on Cr)", "starting_structure": "a calculated one from the Open Quantum Materials Database"}, "values": {"band_gap_eV": 3.86, "gap_type": "indirect", "valence_top_at": "zone-boundary point k = (1, 0, 0)", "conduction_bottom_at": "near k = (0, 0.75, 0.08)", "least_direct_gap_eV": 4.06, "least_direct_gap_at": "near k = (0, 0.52, 0.12)", "sizes_of_the_largest_moments_within_atomic_spheres_μB": {"Cr": 3.08}}, "ground_state": {"method": "r²SCAN+U", "program": "dft", "energy_above_hull_meV_per_atom": 51, "band_gap_eV": 2.34, "magnetic_order": "antiferromagnetic"}, "notes_on_the_results": {"notes": ["The remaining notes are on the crystal's structure and ground state.", "The lowest calculated mixture of competing phases rests on the fitted energy of Cr, with which that metal's compounds are usually off by 0.1 eV for each of its atoms, and seldom by over 0.3. Alloys and other metal-rich compounds of Cr are left out in r²SCAN+U, and one of them might lower the mixture."]}, "run_times": {"this_property": ["HSE06 single point with band energies (10 atoms, 32 k-points, bands at 2 k-points, spin-polarised): 43 s on 16 vCPUs (Intel Xeon)."]}}